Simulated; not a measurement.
{"formula": "Hf2ZrPtAu2Al3", "space_group": "Amm2", "property": "orbital make-up of the electronic states", "method": {"name": "r²SCAN, with Löwdin's projections of the states", "program": "our DFT code", "known_error": "In our tests on 61 crystals, our DFT code and VASP agreed within 0.05 eV on a centre and 1 point on a share nine times in ten, but another choice of orbitals often changes a share by 10 to 60% of itself, and typically moves a centre by 0.1 eV, or by 0.3 for an early metal's d and 0.7 for a metal's p."}, "notes": ["Our DFT code projects the states on free atoms' orbitals, made orthogonal by Löwdin's method, and our own script averages over energy, so counts and shares are approximate.", "A shell's centre is the mean energy of the middle 80% of its filled states, over all its element's atoms, and its marks are the means around their 10% and 90% points. Its count includes its share of the bonds, so a formally empty shell has one too.", "Energies are from the Fermi level, and states are counted down to −12 eV, or −17 for Hf 5d, Zr 4d and Al 3p. A shell may have gaps between its marks, so its centre is a mean and needn't be a level. Weight in a distant band can pull a mark far out, and the centre too.", "Densities of states are of both spins, and are converged to about 5%, except beside narrow peaks and in dips. Those at the Fermi level are averaged over about 0.1 eV, so beside a steep edge they take in its tail.", "The rest of the states lies in shells that aren't named, such as most elements' outer s, or in no orbital, as between the atoms. Most metals' empty p shells aren't projected on, so their neighbours' counts and shares take in part of that weight.", "These states are calculated without spin–orbit coupling, which would split Au 5d, Hf 5d and Pt 5d."], "structure": {"cell": {"a": 4.102, "b": 11.735, "c": 6.722}, "sites": [["Hf", "4d", 0, 0.2062, 0], ["Zr", "2a", 0, 0, 0.3793], ["Pt", "2a", 0, 0, 0.7984], ["Au", "4e", 0.5, 0.1686, 0.2924], ["Al", "2b", 0.5, 0, 0.0384], ["Al", "4e", 0.5, 0.1211, 0.6711]], "relaxed_in": "r²SCAN", "starting_structure": "a calculated one from the Open Quantum Materials Database"}, "values": {"filled_shells": {"Hf 5d": {"electrons_per_atom": 3.0, "centre_eV": -2.59, "lower_mark_eV": -6.4, "upper_mark_eV": -0.4}, "Zr 4d": {"electrons_per_atom": 3.1, "centre_eV": -2.32, "lower_mark_eV": -6.3, "upper_mark_eV": -0.4}, "Pt 5d": {"electrons_per_atom": 8.9, "centre_eV": -4.64, "lower_mark_eV": -5.9, "upper_mark_eV": -3.0}, "Au 5d": {"electrons_per_atom": 9.4, "centre_eV": -5.85, "lower_mark_eV": -6.6, "upper_mark_eV": -4.6}, "Al 3p": {"electrons_per_atom": 2.5, "centre_eV": -3.51, "lower_mark_eV": -7.4, "upper_mark_eV": -0.7}}, "states_at_the_fermi_level_per_eV_per_atom": 0.3, "mean_states_per_eV_per_atom_in_ranges_from_the_fermi_level": {"−1.5 to 0 eV": 0.62, "−0.3 to 0 eV": 0.35, "0 to 0.3 eV": 0.27, "0 to 1.5 eV": 0.5}, "shares_at_the_fermi_level_percent": {"Hf 5d": 37, "Al 3p": 22, "Zr 4d": 21, "Au 5d": 6, "Pt 5d": 4, "the rest": 10}, "states_at_the_fermi_level_per_eV_per_atom_of_its_element": {"Hf 5d": 0.49, "Zr 4d": 0.57, "Pt 5d": 0.1, "Au 5d": 0.08, "Al 3p": 0.19}}, "ground_state": {"method": "r²SCAN", "program": "our DFT code", "energy_above_hull_meV_per_atom": 0, "magnetic_order": "none"}, "notes_on_the_results": {"notes": ["Within 1.5 eV of the Fermi level the density of states, per eV and atom and averaged over about 0.1 eV, is highest (1.00) at +0.95 eV. It stays above half of that from +0.73 to +1.33 eV. Within 1.5 eV of the Fermi level it is lowest (0.20) at +0.40 eV."]}, "run_times": {"this_property": ["Our DFT code, r²SCAN single point with density of states (9 atoms, 324 k-points, 1,936-point k-mesh for the density of states): 43 s on 16 vCPUs (AMD EPYC)."]}}